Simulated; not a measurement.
{"formula": "Tl2AgNp3O12", "space_group": "R-3m", "property": "refractive index and optical absorption", "method": {"name": "r²SCAN by independent particles, moved to HSE06's gap, without excitons, local fields, phonons or spin–orbit coupling", "program": "dft", "known_error": "In our tests on 54 crystals with direct gaps over 1.2 eV, it missed the refractive index measured below the gap by 3% on average, while Abbe numbers were about a quarter too high, and absorption near the edge was often only half the measured."}, "notes": ["The onsets share the error of HSE06's gap. In our three tests on gaps that end in an empty f level, HSE06 without spin–orbit coupling lay 0 to 1.1 eV above the measured optical gap.", "Coordinates of k are in the reciprocal axes of the conventional cell.", "The remaining notes are on the crystal's structure and ground state.", "The ground state's two gaps alone don't show whether spin–orbit coupling has inverted the bands.", "Where empty 5f levels set the gap, that in r²SCAN can be far narrower than a hybrid functional's, and we haven't tested it against measurement.", "With spin–orbit coupling a gap in r²SCAN is usually too narrow, unless the bands are inverted, so it needn't be nearer the real one than the gap without."], "caution": "Some of these results are doubtful; see the notes after them.", "values": {"refractive_index_at_long_wavelengths": 2.32, "electronic_permittivity": 5.37, "refractive_index_at_589_nm": 2.5, "refractive_index_at_589_nm_by_polarisation": {"across c": 2.54, "along c": 2.4}, "birefringence_at_long_wavelengths": 0.037, "birefringence_at_589_nm": 0.138, "abbe_number": null, "onset_of_direct_absorption_at_1_per_μm_eV": 2.88, "onset_above_band_gap_eV": 0.6, "onset_of_direct_absorption_at_10_per_μm_eV": 3.06, "direct_absorption_at_589_nm_per_μm": 0, "efficiency_of_an_ideal_solar_cell_0.5_μm_thick_by_direct_absorption_percent": 8.8}, "structure": {"cell": {"a": 8.021, "c": 16.117}, "sites": [["Tl", "6c", 0, 0, 0.3919], ["Ag", "3a", 0, 0, 0], ["Np", "9d", 0.5, 0, 0.5], ["O", "18h", 0.1267, 0.8733, 0.152], ["O", "18h", 0.1489, 0.8511, 0.7212]], "relaxed_in": "r²SCAN", "starting_structure": "a calculated one from the Alexandria database"}, "ground_state": {"method": "r²SCAN", "program": "dft", "energy_above_hull_meV_per_atom": 80, "magnetic_order": "none"}, "notes_on_the_results": {"notes": ["Every transition is moved up by 1.34 eV, which makes the least direct gap 2.28 eV, as in HSE06. That is also its band gap.", "The transition across r²SCAN's least direct gap, at a point near k = (0, 0, 0.47), is forbidden or nearly so: its Kane energy 2|p|²/m is under 0.01 eV. No transition at that point up to 3.0 eV higher has a mean Kane energy of 1 eV.", "Direct absorption that is under 1 per μm, but can still matter in a thick piece, begins at the least direct gap of 2.28 eV.", "The polarisations' onsets lie close together: their spread, from where one reaches 1 per μm to where all do, is 0.01 eV.", "Up to 9 eV, the mean ε₂, smoothed by 0.1 eV, has peaks of 5.8 at 3.8 eV, 5.2 at 6.5 eV, 4.8 at 7.8 eV and 5.8 at 8.4 eV.", "The mean index rises by 0.1677 from 656 to 486 nm, for an Abbe number of 8.9, which doesn't count, since the crystal absorbs at or near those wavelengths.", "Sunlight (AM1.5G) offers 9.2 mA/cm² above the band gap of 2.28 eV, of which a film 500 nm thick on a mirror, with no reflection at its front, absorbs 4.9. With only the radiative loss of a perfect absorber with that gap, a film's efficiency would be 8.8%. That is as uncertain as the absorption near the edge.", "The shift exceeds the gap that it corrects, so the strength of the absorption near the edge is uncertain. With an empty 5f shell, the real absorption can begin far under HSE06's gap. UO₃'s begins about 1 eV under it (Wei et al., Chem. Sci. 16, 6744, 2025), and uranyl salts absorb from 2.5 eV (Skrodzki et al., Sci. Rep. 8, 11629, 2018), though our HSE06 gives UO₂F₂ a gap of 5.0 eV. If p, d or f levels of Tl and Np form a band edge, spin–orbit coupling mixes them, which can brighten a weak or forbidden transition, though not one that parity forbids. r²SCAN misplaces the f levels of Np, so the transitions from or to them are unreliable.", "Spin–orbit coupling, which is left out, narrows the least direct gap by 0.30 eV, and may move the onsets by as much. The absorption at 589 nm could then be much stronger."]}, "run_times": {"this_property": ["HSE06 single point with band energies (18 atoms, 4×4×4 k-mesh, bands at 2 k-points): 2.4 min on 16 vCPUs (Intel Xeon).", "r²SCAN single point with independent-particle optics, 2 runs (18 atoms, 5×5×5 k-mesh): 49 s (1 k-point for the optics, 61 empty bands) and 12 min (97 empty bands, k·p interpolation between the k-points) on 4 vCPUs (Intel Xeon).", "Together these used 90 vCPU-minutes."]}}